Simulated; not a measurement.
{"formula": "La5NSe4", "space_group": "I4/mmm", "property": "band gap", "method": {"name": "HSE06, without phonons or spin–orbit coupling", "program": "dft", "known_error": "In our tests HSE06 closed several narrow gaps, of up to 0.3 eV, and an optical one of 0.75 eV. A zero can also be false where the real crystal has a lower symmetry."}, "notes": ["The calculation keeps the crystal's symmetry, so it could miss a gap that needs orbitals or charges to order, or atoms to pair."], "structure": {"cell": {"a": 4.22, "c": 29.685}, "sites": [["La", "2a", 0, 0, 0], ["La", "4e", 0, 0, 0.202], ["La", "4e", 0, 0, 0.418], ["N", "2b", 0, 0, 0.5], ["Se", "4e", 0, 0, 0.0996], ["Se", "4e", 0, 0, 0.306]], "relaxed_in": "r²SCAN+rVV10", "starting_structure": "a calculated one from the Alexandria database"}, "values": {"band_gap_eV": 0.0}, "ground_state": {"method": "r²SCAN+rVV10", "program": "dft", "energy_above_hull_meV_per_atom": 83, "band_gap_eV": 0.0, "magnetic_order": "none"}, "run_times": {"this_property": ["HSE06 single point with band energies (10 atoms, 81 k-points, bands at 6 k-points): 31 s on 16 vCPUs (AMD EPYC)."]}}